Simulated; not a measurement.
{"formula": "Ti5WAl4", "space_group": "P4/mmm", "property": "orbital make-up of the electronic states", "method": {"name": "r²SCAN, with Löwdin's projections of the states", "program": "our DFT code", "known_error": "In our tests on 61 crystals, our DFT code and VASP agreed within 0.05 eV on a centre and 1 point on a share nine times in ten, but another choice of orbitals often changes a share by 10 to 60% of itself, and typically moves a centre by 0.1 eV, or by 0.3 for an early metal's d and 0.7 for a metal's p."}, "notes": ["Our DFT code projects the states on free atoms' orbitals, made orthogonal by Löwdin's method, and our own script averages over energy, so counts and shares are approximate.", "A shell's centre is the mean energy of the middle 80% of its filled states, over all its element's atoms, and its marks are the means around their 10% and 90% points. Its count includes its share of the bonds, so a formally empty shell has one too.", "Energies are from the Fermi level, and states are counted down to −17 eV. A shell may have gaps between its marks, so its centre is a mean and needn't be a level. Weight in a distant band can pull a mark far out, and the centre too.", "Densities of states are of both spins, and are converged to about 5%, except beside narrow peaks and in dips. Those at the Fermi level are averaged over about 0.1 eV, so beside a steep edge they take in its tail.", "The rest of the states lies in shells that aren't named, such as most elements' outer s, or in no orbital, as between the atoms. Most metals' empty p shells aren't projected on, so their neighbours' counts and shares take in part of that weight.", "These states are calculated without spin–orbit coupling, which would split W 5d.", "The remaining notes are on the crystal's structure and ground state.", "r²SCAN can give a metal moments that are too large, or that the real one lacks, and can choose the wrong order."], "caution": "The crystal's structure or ground state is in some doubt; see the notes after the results.", "structure": {"cell": {"a": 3.287, "c": 14.894}, "sites": [["Ti", "1a", 0, 0, 0], ["Ti", "2g", 0, 0, 0.198], ["Ti", "2g", 0, 0, 0.4031], ["W", "1d", 0.5, 0.5, 0.5], ["Al", "2h", 0.5, 0.5, 0.0978], ["Al", "2h", 0.5, 0.5, 0.3014]], "relaxed_in": "r²SCAN", "starting_structure": "a calculated one from the Alexandria database"}, "values": {"filled_shells": {"Ti 3d": {"electrons_per_atom": 3.0, "centre_eV": -1.68, "lower_mark_eV": -4.1, "upper_mark_eV": -0.3}, "W 5d": {"electrons_per_atom": 5.1, "centre_eV": -1.85, "lower_mark_eV": -3.6, "upper_mark_eV": -0.7}, "Al 3p": {"electrons_per_atom": 2.4, "centre_eV": -3.06, "lower_mark_eV": -6.3, "upper_mark_eV": -1.0}}, "states_at_the_fermi_level_per_eV_per_atom": 0.52, "mean_states_per_eV_per_atom_in_ranges_from_the_fermi_level": {"−1.5 to 0 eV": 0.82, "−0.3 to 0 eV": 0.61, "0 to 0.3 eV": 0.7, "0 to 1.5 eV": 1.04}, "shares_at_the_fermi_level_percent": {"Ti 3d": 74, "Al 3p": 12, "W 5d": 8, "the rest": 6}, "states_at_the_fermi_level_per_eV_per_atom_of_its_element": {"Ti 3d": 0.78, "W 5d": 0.42, "Al 3p": 0.15}}, "ground_state": {"method": "r²SCAN", "program": "our DFT code", "energy_above_hull_meV_per_atom": 67, "magnetic_order": "antiferromagnetic", "kind_of_order_is_decided_in_this_method": false}, "notes_on_the_results": {"notes": ["Within 1.5 eV of the Fermi level the density of states, per eV and atom and averaged over about 0.1 eV, is highest (1.37) at +1.15 eV. Within 1.5 eV of the Fermi level it is lowest (0.52) at the Fermi level.", "The remaining notes are on the crystal's structure and ground state.", "The magnetic order is undecided, since the lowest states are too close to rank with confidence."]}, "run_times": {"this_property": ["Our DFT code, r²SCAN single point with density of states (20 atoms, 363 k-points, 1,200-point k-mesh for the density of states, spin-polarised): 1.8 min on 16 vCPUs (AMD EPYC)."]}}